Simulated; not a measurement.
{"formula": "Cs2TlCrI6", "space_group": "Fm-3m", "property": "magnetic ground state among collinear orders", "method": {"name": "r²SCAN+U+rVV10 (U = 1 eV on Cr)", "program": "dft", "known_error": "On oxides and halides with a U in our tests, it told rightly whether a magnet has a net moment or is an antiferromagnet in 158 of 184, missed measured ordered moments by 0.3 μB on average, and gave an order to 10 of 11 that really have none. Its competing phases and elements may have used any of our builds. Put on one zero, their energies agreed within 0.13 meV per atom in nine of ten, but about one magnetic run in fifty ended in another state."}, "notes": ["The moments are spins alone, and a site's is that within a sphere whose radius is about 0.4 of its atom's shortest bond.", "The values with spin–orbit coupling rest on a further run, with no atom moved and the spins started along c. All the others leave it out.", "In our tests on five chlorides and bromides, the gap in r²SCAN with a U was up to 1.5 eV too narrow.", "With spin–orbit coupling a gap in r²SCAN+U+rVV10 is usually too narrow, so it needn't be nearer the real one than the gap without."], "caution": "Some of these results are doubtful; see the notes after them.", "values": {"magnetic_order": "antiferromagnetic", "kind_of_order_is_decided_in_this_method": true, "net_moment_μB_per_formula_unit": 0.0, "site_moments_μB": {"Cr": [3.27, -3.27], "I": [0.04, -0.04]}, "with_spin_orbit": {"sizes_of_spin_moments_μB": {"Cr": 3.3}}, "without_it_on_the_same_k_points": {"sizes_of_spin_moments_μB": {"Cr": 3.28}}, "list_of_orders": [{"order": "the ground state's order (spins opposed in half of the Cr–Cr pairs at 8.47 Å)", "energy_meV_per_magnetic_atom": -32}, {"order": "spins opposed in 2/3 of the Cr–Cr pairs at 8.47 Å", "energy_meV_per_magnetic_atom": -5.5}, {"order": "parallel spins", "energy_meV_per_magnetic_atom": 0}]}, "structure": {"cell": {"a": 11.967}, "sites": [["Cs", "8c", 0.25, 0.25, 0.25], ["Tl", "4a", 0, 0, 0], ["Cr", "4b", 0.5, 0.5, 0.5], ["I", "24e", 0.2698, 0, 0]], "relaxed_in": "r²SCAN+U+rVV10 (U = 1 eV on Cr)", "starting_structure": "a calculated one from the Alexandria database"}, "ground_state": {"method": "r²SCAN+U+rVV10", "program": "dft", "energy_above_hull_meV_per_atom": 33}, "notes_on_the_results": {"notes": ["By their coarse meshes of k-points, the list's energies can be several meV off.", "Spins are opposed in half of the Cr–Cr pairs at 8.46 Å and in all at 11.97 Å. The spins form alternating (111) layers, 6.9 Å apart. With its spins parallel, the net moment is 3.00 μB per formula unit, which counts the spin outside the spheres too.", "This is the lowest state found from three collinear starts. The list's distances and energies, per Cr, are from rougher runs with fewer k-points, on the structure relaxed from parallel spins. With the two compared states relaxed and with the full k-points, this state lies 23 meV per Cr below parallel spins.", "In its magnetic order, a distortion strains the crystal by up to 0.2%, which is averaged out in the structure that is given.", "The ground state's band edges weren't searched for again with spin–orbit coupling, so its gap with that may be too wide."]}}